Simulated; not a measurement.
{"formula": "ZnInAlS4", "space_group": "I-4", "property": "relaxed structure and formation energy", "method": {"name": "r²SCAN", "program": "dft", "known_error": "On compounds other than oxides and halides in our tests, it missed measured formation enthalpies by 0.06 eV per atom and volumes by 1.6% on average. Its competing phases and elements may have used any of our builds. Put on one zero, their energies agreed within 0.13 meV per atom in nine of ten, but about one magnetic run in fifty ended in another state."}, "notes": ["A learned potential took the relaxation's first steps, and DFT finished it. No distortion of lower symmetry was looked for, except any that an order of spins or orbitals brings, so the crystal may be unstable against one.", "The hull is built from a list of measured and predicted phases of these elements, in the same method. Most of those were relaxed by a learned potential and then loosely by DFT, which in a few left the potential's cell as it was.", "Our list of phases has no other structure of this formula, so none was compared.", "The gap in r²SCAN is typically 20 to 30% too narrow, by our tests."], "values": {"formation_energy_eV_per_atom": -1.007, "energy_above_hull_meV_per_atom": 9, "cohesive_energy_eV_per_atom": 3.76, "band_gap_eV": 2.58, "gap_is_direct": true, "least_direct_gap_eV": 2.58, "density_g_per_cm3": 3.55, "volume_Å3_per_atom": 22.44, "magnetic_order": "none", "dimensions_of_bonding": 3, "is_polar": false, "nearest_neighbours_Å": {"Al–S": 2.27, "Zn–S": 2.34, "In–S": 2.48}, "neighbours": {"Zn": "4 S at 2.34 Å [ZnS₄ tetrahedron]", "In": "4 S at 2.48 Å [InS₄ tetrahedron]", "Al": "4 S at 2.27 Å [AlS₄ tetrahedron, angles 103 to 113°]", "S": "1 Al at 2.27 Å, 1 Zn at 2.34 Å and 1 In at 2.48 Å"}, "shortest_distances_of_other_pairs_Å": {"In–Al": 3.81, "Zn–In": 3.82, "Zn–Al": 3.82}, "lowest_mixture_of_other_formulas": [{"formula": "ZnAl2S4", "space_group": "Fd-3m", "share_of_atoms": 0.5, "formation_energy_eV_per_atom": -1.204, "structure_is_from": "the Materials Project"}, {"formula": "In2S3", "space_group": "I4_1/amd", "share_of_atoms": 0.357, "formation_energy_eV_per_atom": -0.767, "structure_is_from": "the Materials Project"}, {"formula": "ZnS", "space_group": "F-43m", "share_of_atoms": 0.143, "formation_energy_eV_per_atom": -0.982, "structure_is_from": "the Materials Project"}], "energy_above_that_mixture_meV_per_atom": 9}, "structure": {"cell": {"a": 5.389, "c": 10.817}, "sites": [["Zn", "2a", 0, 0, 0], ["In", "2c", 0, 0.5, 0.25], ["Al", "2d", 0, 0.5, 0.75], ["S", "8g", 0.2275, 0.2624, 0.6196]], "relaxed_in": "r²SCAN", "before_relaxation": {"source": "a calculated one from the Alexandria database", "space_group": "I-4", "cell": {"a": 5.421, "c": 10.943}, "sites": [["Zn", "2a", 0, 0, 0], ["In", "2c", 0, 0.5, 0.25], ["Al", "2d", 0, 0.5, 0.75], ["S", "8g", 0.2259, 0.2618, 0.6197]]}}, "notes_on_the_results": {"notes": ["Through its 4 S, Zn shares corners with 4 In and 4 Al. Through its 4 S, In shares corners with 4 Zn and 4 Al. Through its 4 S, Al shares corners with 4 Zn and 4 In.", "The formation energy is relative to hcp Zn, tetragonal In, fcc Al and orthorhombic S₈.", "No moments survive from a start with parallel spins.", "The band gap is direct, at Γ."]}, "run_times": {"relaxation_and_ground_state": ["The learned potential PET-MAD, first guess at the structure, which DFT may not use (7 atoms): 14 s on 4 vCPUs (AMD EPYC).", "r²SCAN single point, 2 runs (7 atoms): 7 s (245 k-points) and 11 s (75 k-points, spin-polarised) on 4 vCPUs (AMD EPYC).", "r²SCAN relaxation (7 atoms, 75 k-points, 4 steps): 11 s on 4 vCPUs (AMD EPYC).", "r²SCAN single point with band energies, 2 runs (7 atoms, 75 k-points): 9 s (bands at 27 k-points) and 10 s (bands at 80 k-points) on 4 vCPUs (AMD EPYC).", "Together these used 4.1 vCPU-minutes."]}}